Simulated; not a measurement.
{"formula": "InPO4", "space_group": "Cmcm", "property": "point defect", "of": {"defect": "Zn on In's site"}, "method": {"name": "HSE06 supercell at one k-point, with the atoms held where r²SCAN left them after a search in PBEsol, and corrected for its size", "program": "VASP 6.6.1, with our DFT code for the band gap and the permittivities, and pydefect 0.10.1 for the correction", "known_error": "Only two deep acceptors' levels were checked, which were 0.06 and 0.13 eV deeper than measured; it binds localised holes less deeply than our study in r²SCAN, by up to 2 eV in the widest gaps."}, "notes": ["Charges from +3 to −1 were calculated, in a supercell of 96 atoms whose images lie 10.7 Å apart. There, at one mean-value k-point, away from Γ, VASP relaxed 15 defect structures with PBEsol, and then, with r²SCAN, the best at each charge that the defect held. A relaxation stops, often at its first step in the second functional, once it is predicted to gain under 4 meV more in the first or 8 meV in the second, and that gain is counted. One that runs out of steps may have up to 50 meV left. The size correction (after Kumagai and Oba) uses a static permittivity of 6.1 to 11.8 by axis.", "Only the nearest neighbours are listed, so longer bonds may be left out.", "The remaining notes are on the crystal's structure and ground state.", "The gap in r²SCAN is typically 20 to 30% too narrow, by our tests."], "caution": "Some of these results are doubtful; see the notes after them.", "values": {"host_band_gap_eV": 4.46, "stable_charges": [0, -1], "further_charges_may_be_stable": true, "transition_levels": [{"charges": "0/-1", "above_valence_band_eV": 0.65, "below_conduction_band_eV": 3.81}]}, "structure": {"cell": {"a": 5.334, "b": 8.029, "c": 6.813}, "sites": [["In", "4a", 0, 0, 0], ["P", "4c", 0, 0.3528, 0.25], ["O", "8f", 0, 0.2537, 0.0609], ["O", "8g", 0.239, 0.4666, 0.25]], "relaxed_in": "r²SCAN", "starting_structure": "a measured one from the Crystallography Open Database"}, "ground_state": {"method": "r²SCAN", "program": "our DFT code", "energy_above_hull_meV_per_atom": 0, "magnetic_order": "none"}, "notes_on_the_results": {"notes": ["VASP then ran HSE06 on two of the defect's structures and on the perfect cell, with the atoms held. Those are the states that were stable in r²SCAN or might become so, and the hybrid hasn't tested any other charge. The valence-band top is the perfect cell's highest level, moved by r²SCAN's step from its k-point to the true top, and the gap of 4.5 eV is HSE06's by our DFT code.", "As the Fermi level rises through the gap, the defect's charge goes from 0 to −1. (0/−1) lies 0.65 eV above the valence-band top and 3.81 eV below the conduction-band bottom. No positive state was found to be stable in the gap (but no starting structure put a second hole into the first one's distortion).", "Counting from the valence-band top, the study from r²SCAN's energies, in the same gap, has (0/−1) at 1.49 eV. That study's energy at a charge of 0 isn't plain r²SCAN's, whose self-interaction tends to spread a carrier. The trapped hole's energy is taken from its orbital, as calculated in the same structure without that carrier.", "At a charge of −1, it has 6 O at 1.99 to 2.22 Å, where In had 6 O at 2.08 to 2.22 Å. At a charge of 0, with one unpaired electron and 71% of the atoms' spin on one O, it has 6 O at 1.94 to 2.23 Å, where In had 6 O at 2.08 to 2.22 Å.", "With self-interaction taken out, the study in r²SCAN traps a hole 1.49 eV from the valence-band top, at a charge of 0. Methods can differ by half an eV or more on such a carrier, even on one structure.", "HSE06 often makes so wide a gap too narrow, by a few tenths of an eV or, in the widest, by over 2 eV, so levels may lie further from one edge or both than is given, and one just inside the true gap may be missed."]}, "run_times": {"this_property": ["Our DFT code, r²SCAN single point (12 atoms, 60 k-points): 4 s on 4 vCPUs (AMD EPYC).", "Our DFT code, HSE06 single point with band energies (12 atoms, 48 k-points, bands at 1 k-point): 19 s on 16 vCPUs (AMD EPYC).", "Our DFT code, r²SCAN single point with band energies (12 atoms, 180 k-points, bands at 4 k-points): 6 s on 4 vCPUs (AMD EPYC).", "Our DFT code, r²SCAN DFPT Γ-point phonons, permittivity and Born charges with their ground state (12 atoms, 60 k-points, further k-points of its own for the field's response): 15 s on 16 vCPUs (AMD EPYC).", "pydefect, finite-size charge corrections, 24 runs: 2 to 4 s each on 4 vCPUs, summing to 65 s.", "Its runs, timed or not, include those on the perfect crystal, and the semilocal search for the defect's structures."]}}